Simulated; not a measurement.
{"formula": "K2AgPuCl8", "space_group": "P2/m", "property": "relaxed structure and formation energy", "method": {"name": "r²SCAN+rVV10", "program": "dft", "known_error": "On compounds of Pa to Cm in our tests, with or without rVV10, it missed over 50 measured formation enthalpies by 0.07 to 0.08 eV per atom and 147 volumes by 2.2% on average."}, "notes": ["A learned potential took the relaxation's first steps, and DFT finished it. No distortion of lower symmetry was looked for, except any that an order of spins or orbitals brings, so the crystal may be unstable against one.", "The values with spin–orbit coupling rest on a further run, with no atom moved and the spins started along c. All the others leave it out. With Pa to Cm we haven't tested the coupling's effect on the formation energy against measurement, and it can differ much between functionals and between programs.", "The hull is built from a list of measured and predicted phases of these elements, in the same method. Most of those were relaxed by a learned potential and then loosely by DFT, which in a few left the potential's cell as it was.", "In our tests the cohesive energies of 22 transition metals missed by 0.4 eV per atom on average, and a compound carries its elements' errors in proportion.", "In our tests the cohesive energies of Th to Cm missed by up to 1 eV per atom.", "The density takes Pu's mass number as 244.", "A label such as Cl1 counts that element's sites, in the structure's order.", "The formation energy is relative to bcc K, fcc Ag, distorted δ-Pu (not its usual form, antiferromagnetic in r²SCAN+rVV10, unlike the real metal) and Cl₂ molecules.", "Our list of phases has no other structure of this formula, so none was compared.", "A partly filled 5f shell has several states in r²SCAN, and a calculation can end in one that is up to 0.1 eV per atom above the lowest, with another gap and another ranking of the magnetic orders.", "The moments on plutonium are the spins alone, without the orbital moment, which opposes the spin and is usually as large or larger. The real moments on plutonium, and their order, may be quite different, or they may vanish.", "Plutonium has no stable isotope, so this crystal is radioactive.", "r²SCAN+rVV10 can choose the wrong magnetic order, or give one to a crystal that really has none."], "caution": "Some of these results are doubtful; see the notes after them.", "structure": {"cell": {"a": 6.464, "b": 8.332, "c": 6.687, "beta": 93.26}, "sites": [["K", "2i", 0, 0.2378, 0], ["Ag", "1g", 0.5, 0, 0.5], ["Pu", "1h", 0.5, 0.5, 0.5], ["Cl", "2m", 0.3056, 0, 0.1889], ["Cl", "2n", 0.2891, 0.5, 0.1606], ["Cl", "4o", 0.2685, 0.2658, 0.622]], "relaxed_in": "r²SCAN+rVV10", "before_relaxation": {"source": "a calculated one from the Alexandria database", "space_group": "P2/m", "cell": {"a": 6.579, "b": 9.583, "c": 6.689, "beta": 97.25}, "sites": [["K", "2i", 0, 0.2369, 0], ["Ag", "1g", 0.5, 0, 0.5], ["Pu", "1h", 0.5, 0.5, 0.5], ["Cl", "2m", 0.2659, 0, 0.2005], ["Cl", "2n", 0.2718, 0.5, 0.1605], ["Cl", "4o", 0.2818, 0.3079, 0.6244]]}}, "values": {"formation_energy_eV_per_atom": -1.764, "energy_above_hull_meV_per_atom": 85, "cohesive_energy_eV_per_atom": 3.37, "band_gap_eV": 0.4, "gap_is_direct": false, "least_direct_gap_eV": 0.62, "density_g_per_cm3": 3.3, "volume_Å3_per_atom": 29.96, "magnetic_order": "ferrimagnetic", "kind_of_order_is_decided_in_this_method": false, "net_moment_μB_per_formula_unit": 3.0, "formation_energy_with_spin_orbit_eV_per_atom": -1.773, "band_gap_with_spin_orbit_eV": 0.39, "dimensions_of_bonding": 3, "is_polar": false, "nearest_neighbours_Å": {"Ag–Cl": 2.37, "Pu–Cl": 2.58, "K–Cl": 3.02}, "neighbours": {"K": "6 Cl (2 at 3.02, 2 at 3.03 and 2 at 3.15 Å) [KCl₆ octahedron, angles 83 to 98°]", "Ag": "6 Cl (2 at 2.37 and 4 at 2.82 Å, the nearest two 180° apart) [AgCl₆ octahedron, uneven bonds, angles 76 to 104°]", "Pu": "6 Cl (2 at 2.58 and 4 at 2.62 Å) [PuCl₆ octahedron, angles 84 to 96°]", "Cl1": "1 Ag at 2.37 Å and 2 K at 3.02 Å", "Cl2": "1 Pu at 2.58 Å and 2 K at 3.03 Å", "Cl3": "1 Pu at 2.62 Å, 1 Ag at 2.82 Å and 1 K at 3.15 Å"}, "shortest_distances_of_other_pairs_Å": {"K–K": 3.96}, "lowest_mixture_of_other_formulas": [{"formula": "KAgCl3", "space_group": "R-3c", "share_of_atoms": 0.417, "formation_energy_eV_per_atom": -1.323, "structure_is_from": "the Materials Project"}, {"formula": "K2PuCl6", "space_group": "P2_1/c", "share_of_atoms": 0.375, "formation_energy_eV_per_atom": -2.264, "structure_is_from": "Alexandria"}, {"formula": "PuCl4", "space_group": "C2/c", "share_of_atoms": 0.208, "formation_energy_eV_per_atom": -2.151, "structure_is_by_analogy": true}], "energy_above_that_mixture_meV_per_atom": 85}, "notes_on_the_results": {"notes": ["The lowest orders that were compared lie within 1 meV per magnetic atom of each other, so in this method the crystal would order only below about 10 K, if at all, unless other pairs of spins couple more strongly.", "Through its 6 Cl, Ag shares edges with 2 Pu. Through its 6 Cl, Pu shares edges with 2 Ag. That count leaves out K.", "The magnetic order is undecided, since the lowest states are too close to rank with confidence.", "The band gap runs from the top of the valence bands at the zone-boundary point k = (0.5, 0.5, 0) in the minority spin to the bottom of the conduction bands at Γ in the other. The least direct gap within one spin lies at the zone-boundary point k = (0, 0, 0.5). r²SCAN puts the filled 5f levels of plutonium too high and the empty ones too low, so the real gap may be much wider than r²SCAN's, as it was by 1.5 to 2 eV in our tests of three dioxides. Here k is in the reciprocal axes of the conventional cell.", "Spin–orbit coupling changes the gap by at most a third, and on average narrows the direct gaps by under a third of the least one, so the bands are taken not to be inverted by it.", "A run with spin–orbit coupling can settle in several states, so it was started both afresh and from the saved density of a run without the coupling. The start from the density gives the values with the coupling, since it ended 170 meV per Pu atom below the fresh start, which had a gap of 0.30 eV. These starts can't rule out a still lower state. Each run that read the density was on the DFT code, and its time includes a repeat of the run that saved it."]}, "run_times": {"relaxation_and_ground_state": ["The learned potential PET-OMat, first guess at the structure, which DFT may not use (12 atoms): 10 s on 4 vCPUs (AMD EPYC).", "r²SCAN+rVV10 single point (12 atoms, 24 k-points, spin-polarised): 2.3 min on 4 vCPUs (Intel Xeon).", "r²SCAN+rVV10 single point, 27 runs (spin-polarised): from 34 s (12 atoms, 60 k-points, light settings) to 2.5 min (24 atoms, 30 k-points, light settings) on 16 vCPUs (Intel Xeon), summing to 30 min.", "r²SCAN+rVV10 relaxation, 2 runs (12 atoms, 60 k-points, spin-polarised): 4.7 min (10 steps) and 6.5 min (11 steps) on 16 vCPUs (Intel Xeon).", "r²SCAN+rVV10 single point with band energies, 3 runs (12 atoms, spin-polarised): from 45 s (36 k-points, bands at 16 k-points) to 2.5 min (120 k-points, bands at 128 k-points) on 16 vCPUs (Intel Xeon), summing to 4.4 min.", "r²SCAN+rVV10+SOC single point with band energies, 2 runs (12 atoms, 36 k-points): 3.7 min (bands at 16 k-points) and 13 min (with a search for the band edges over many further k-points) on 16 vCPUs (Intel Xeon).", "r²SCAN+rVV10+SOC single point with band energies, 2 runs (12 atoms, 36 k-points): 17 min (bands at 16 k-points) and 29 min (with a search for the band edges over many further k-points) on 4 vCPUs (Intel Xeon).", "Together these used 20 vCPU-hours."]}}